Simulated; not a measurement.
{"material": "amorphous Hf₅₈Zr₄₂ oxide", "nominal_atomic_percent": {"Hf": 19.33, "O": 66.67, "Zr": 14.0}, "how_its_cells_were_made": "The learned potential PET-MAD-S 1.6 cooled 6 melts of about 100 atoms (starting temperature 4000 to 4500 K) at 88 to 99 K/ps, with its pressure corrected to DFT's, to 45% of their starting temperature, and then to 300 K in a few ps. VASP, in r²SCAN+rVV10 without spin, then relaxed each glass's atoms and volume at 0 K. Springs kept the hot anions from pairing. So fast a quench leaves more disorder than a real glass has, and the composition may really crystallise or unmix.", "cell": "Number 4 of 6. One cell's values scatter about the glass's.", "atoms_in_the_cell": {"Hf": 19, "O": 66, "Zr": 14}, "structure": {"method": "A learned potential's quench, last relaxed in r²SCAN+rVV10 by our DFT code.", "cubic_cell_side_angstrom": 10.406, "positions_angstrom": {"Hf": [[6.93, 6.39, 8.3], [5.21, 8.16, 6.26], [9.97, 7.51, 8.62], [3.2, 3.04, 9.07], [9.83, 0.17, 3.22], [7.04, 9.37, 9.67], [4.59, 3.05, 3.78], [2.87, 5.94, 7.06], [3.19, 0.04, 3.64], [3.34, 7.32, 2.9], [8.52, 7.83, 5.56], [8.65, 2.97, 4.98], [6.42, 5.94, 3.68], [0.68, 9.75, 0.37], [8.7, 7.64, 1.35], [5.84, 4.13, 6.59], [8.84, 4.32, 2.08], [3.82, 0.31, 0.46], [6.19, 0.85, 5.76]], "O": [[5.03, 10.15, 6.95], [10.22, 6.93, 4.86], [6.82, 9.25, 5.29], [2.14, 1.91, 0.11], [8.07, 7.17, 9.74], [2.58, 5.99, 9.03], [4.07, 1.17, 9.06], [8.84, 6.37, 7.31], [0.13, 0.59, 9.17], [6.87, 6.64, 5.75], [5.16, 3.21, 9.96], [1.88, 5.94, 2.53], [3.48, 8.09, 7.53], [5.07, 4.78, 4.79], [8.15, 2.91, 0.59], [1.11, 10.06, 6.89], [8.17, 4.14, 6.45], [2.57, 3.64, 3.83], [5.91, 3.32, 2.25], [7.91, 10.35, 2.78], [9.01, 2.75, 8.51], [3.81, 4.04, 7.29], [1.11, 3.52, 8.82], [0.44, 3.78, 1.19], [3.73, 1.75, 2.27], [2.49, 9.56, 9.62], [10.19, 5.53, 9.29], [9.11, 8.89, 7.28], [6.36, 0.83, 0.32], [5.42, 6.38, 9.86], [3.2, 9.54, 5.49], [5.97, 2.25, 7.33], [1.29, 4.6, 6.25], [6.38, 2.76, 4.94], [8.71, 2.23, 3.04], [2.61, 6.66, 5.07], [1.32, 1.21, 3.9], [10.31, 2.33, 6.22], [0.61, 7.69, 10.36], [8.19, 1.1, 5.8], [10.31, 3.85, 3.95], [10.4, 1.16, 1.4], [10.11, 8.98, 2.12], [4.99, 6.2, 7.16], [4.97, 9.25, 10.0], [4.72, 5.8, 2.47], [7.81, 7.57, 3.43], [5.07, 7.67, 4.16], [9.84, 6.01, 1.76], [7.22, 5.57, 1.6], [6.42, 8.31, 7.97], [7.93, 4.64, 3.86], [3.77, 1.68, 5.05], [2.16, 10.39, 1.71], [6.84, 8.53, 1.24], [4.34, 9.28, 2.31], [2.0, 8.72, 3.58], [9.89, 9.48, 4.9], [7.7, 0.51, 8.49], [2.99, 7.31, 0.89], [5.63, 0.66, 3.66], [1.05, 7.22, 7.24], [9.04, 9.26, 10.27], [3.12, 4.38, 0.53], [6.78, 4.42, 8.48], [2.44, 1.86, 7.34]], "Zr": [[1.3, 8.5, 5.55], [1.85, 2.58, 5.59], [3.09, 10.35, 7.63], [1.42, 5.72, 0.45], [10.33, 2.42, 10.03], [9.93, 4.42, 7.59], [1.01, 5.47, 4.23], [3.83, 7.65, 9.56], [9.59, 0.52, 7.3], [7.05, 1.66, 2.01], [6.29, 9.11, 3.11], [6.93, 2.35, 9.13], [1.75, 2.38, 2.09], [5.25, 4.84, 0.75]]}}, "density": {"method": "The volume that VASP's r²SCAN+rVV10 gave after the learned potential's quench.", "known_error": "It was 4% from the measured density (root mean square) in 45 oxide glasses and dense films.", "g_per_cm3": 8.44}, "thermal_conductivity": {"method": "Calculated by the harmonic theory of Allen and Feldman, in r²SCAN+rVV10 without spin, by our plane-wave PAW DFT code. That relaxed the cell's atoms again at its volume, to 0.003 eV/Å, and found its force constants by perturbation theory, at 500 eV and Γ. They were interpolated to 4×4×4 wavevectors, with the long-ranged forces of the Born charges. A mode's diffusivity sums its couplings to the others by the heat flux, and we gave that sum's delta function a Gaussian's standard deviation of 1.2 meV, which is four spacings of the lower half of the modes. The modes have Bose–Einstein statistics, and the structure is frozen at every temperature. Anharmonicity, the long free paths of sound waves, any electrons' heat and a film's interfaces are left out.", "known_error": "It usually reads low, and it failed its check on films. For about 55 bulk oxide glasses at room temperature, it gave a median 0.8 of the measured value, and 0.65 to 1.1 for eight in ten. About a quarter of those were measured as diffusivities, which we multiplied by our own heat capacities. For 19 oxide and nitride films the median was 0.8 too, but that range was 0.5 to 1.6, and it predicted the changes between one laboratory's films no better than assuming none. In–Zn and In–Ga–Zn oxides read 0.45 to 0.75, and no oxide of Hf or Zr could be checked. Other temperatures are nearly unchecked, and the cold values can be much lower still, as Si₃N₄'s was at 100 K.", "at_300_k_w_per_m_k": 1.01, "along_x_y_and_z_at_300_k_w_per_m_k": [0.99, 1.02, 1.03], "by_temperature_w_per_m_k": {"100 K": 0.479, "150 K": 0.679, "200 K": 0.83, "250 K": 0.938, "300 K": 1.01, "400 K": 1.11, "500 K": 1.16, "600 K": 1.19}}, "dielectric_response": {"method": "Perturbation theory in r²SCAN+rVV10 by our DFT code, on a shifted 2×2×2 mesh, with the ions' part from the harmonic modes at Γ. One soft mode can dominate that part in a cell.", "known_error": "These weren't themselves checked against measurements. In 356 oxide cells both constants were a median 2% above those of a method in VASP, whose static constant erred by about 25% against measured oxides. That one was 1.6 to 1.8 times too high for five of nine films with much La or Zr, and only 0.4 to 0.6 of the four highest measured constants, those of Nb₂O₅, SrTa₂O₆, LaLuO₃ and a bismuth borate.", "electronic_dielectric_constant": 4.91, "static_dielectric_constant": 30.0, "mean_born_charges_e": {"Hf": 5.11, "O": -2.58, "Zr": 5.22}}, "run_times": ["r²SCAN+rVV10 relaxation, perturbation theory with a field and Allen–Feldman sums in our DFT code (99 atoms): 703 s on 16 vCPUs (AMD EPYC)."]}